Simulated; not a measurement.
{"formula": "Ba3CaO4", "space_group": "Amm2", "property": "band gap", "method": {"name": "HSE06, without phonons or spin–orbit coupling, but for the values that name the coupling", "program": "dft", "known_error": "In our tests on 150 semiconductors to which it gave 1 to 4 eV, HSE06 missed the measured gap by 0.3 eV on average, and was up to about 1 eV too narrow in ionic ones."}, "structure": {"cell": {"a": 5.317, "b": 7.775, "c": 7.768}, "sites": [["Ba", "2a", 0, 0, 0], ["Ba", "4e", 0.5, 0.2499, 0.246], ["Ca", "2a", 0, 0, 0.4725], ["O", "2b", 0.5, 0, 0.5049], ["O", "2b", 0.5, 0, 0.9955], ["O", "4d", 0, 0.2205, 0.2879]], "relaxed_in": "r²SCAN", "starting_structure": "a calculated one from the Open Quantum Materials Database"}, "values": {"band_gap_eV": 3.75, "gap_type": "direct", "valence_top_at": "Γ", "conduction_bottom_at": "Γ", "least_direct_gap_eV": 3.75, "band_gap_with_spin_orbit_eV": 3.72}, "ground_state": {"method": "r²SCAN", "program": "dft", "energy_above_hull_meV_per_atom": 103, "band_gap_eV": 2.78, "magnetic_order": "none"}, "notes_on_the_results": {"notes": ["The gap with spin–orbit coupling is HSE06's, less the 0.03 eV that the coupling takes from the gap in r²SCAN on this structure."]}, "run_times": {"this_property": ["HSE06 single point with band energies (8 atoms, 54 k-points, bands at 4 k-points): 14 s on 16 vCPUs (AMD EPYC).", "r²SCAN+SOC single point with band energies (8 atoms, 54 k-points, with a search for the band edges over many further k-points): 19 s on 16 vCPUs (AMD EPYC).", "Together these used 8.8 vCPU-minutes.", "Of these, the runs added for a study of the band edges with spin–orbit coupling (methods run: r²SCAN+SOC) used 5.1 vCPU-minutes.", "A calculation may also rest on runs that weren't added for it."]}}